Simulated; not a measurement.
{"formula": "RhPdAgIn", "space_group": "F-43m", "property": "plasma frequency and Fermi velocity", "method": {"name": "r²SCAN", "program": "The DFT code and BoltzTraP2 26.3.1", "known_error": "In our tests on 28 metals, its plasma frequencies missed the measured ones by 13% in the median and were mostly too high, most of all in the magnets Fe and FeSn, at 1.7 and 2.6 times the measured."}, "notes": ["BoltzTraP2 interpolated the bands from 120 irreducible k-points. The sums over the Fermi surface are at 300 K, without spin–orbit coupling. The plasma frequency is Drude's, unscreened. All electrons are taken to have one mean free path λ, which isn't calculated. Correlations that make electrons heavier are left out."], "values": {"plasma_frequency_eV": 5.27, "rms_fermi_velocity_1e5_m_per_s": 9.61, "resistivity_times_mean_free_path_1e-16_ohm_m2": 17.0}, "structure": {"cell": {"a": 6.378}, "sites": [["Rh", "4a", 0, 0, 0], ["Pd", "4b", 0.5, 0.5, 0.5], ["Ag", "4c", 0.25, 0.25, 0.25], ["In", "4d", 0.75, 0.75, 0.75]], "relaxed_in": "r²SCAN", "starting_structure": "a calculated one from the Alexandria database"}, "ground_state": {"method": "r²SCAN", "program": "dft", "energy_above_hull_meV_per_atom": 43, "magnetic_order": "none"}, "notes_on_the_results": {"notes": ["On their own k-mesh, these sums have 0.19 states per eV and atom at the Fermi level."]}, "run_times": {"this_property": ["r²SCAN single point with band energies, 3 runs (4 atoms, 9×9×9 k-mesh): from 8 s (bands at 47 k-points) to 20 s (bands at 320 k-points) on 4 vCPUs (AMD EPYC), summing to 38 s.", "BoltzTraP2, band interpolation and Boltzmann transport, 2 runs (4 atoms, 5 bands): 7 s (47 irreducible k-points) and 7 s (120 irreducible k-points) on 4 vCPUs (AMD EPYC).", "Together these used 3.5 vCPU-minutes."]}}